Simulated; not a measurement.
{"formula": "FeCrO2Br2", "space_group": "Pmm2", "property": "electric field gradients and quadrupole couplings", "method": {"name": "r²SCAN+U+rVV10 (U = 2.5 eV on Fe and 1 eV on Cr)", "program": "dft", "known_error": "In our tests on 74 crystals, none a known magnet or with a U, 83 quadrupole couplings lay typically 10% from the measured ones, but small ones can be far off, and in four salts with nearly degenerate d orbitals Fe's Mössbauer splittings were mostly 1.6 to 3 times too large."}, "notes": ["The gradients are for atoms at rest. Vzz is the tensor's principal value of largest size. A coupling is the size of eQVzz/h, for the isotope's tabulated quadrupole moment Q (Stone, IAEA, INDC(NDS)-0833, 2021). A site's number counts its element's sites in the structure's order.", "The remaining notes are on the crystal's structure and ground state.", "In our tests on oxides, the gap in r²SCAN with a U missed measured ones by 0.5 eV on average, and was about as often too wide as too narrow.", "r²SCAN+U+rVV10 can choose the wrong magnetic order, or give one to a crystal that really has none."], "values": {"sites": {"Fe": {"Vzz_1e21_V_per_m2": -3.12, "asymmetry": 0.64}, "Cr": {"Vzz_1e21_V_per_m2": -4.07, "asymmetry": 0.15, "isotope": "53Cr", "quadrupole_coupling_size_MHz": 14.8, "highest_NQR_line_MHz": 7.41}, "O1": {"Vzz_1e21_V_per_m2": -2.76, "asymmetry": 0.15, "isotope": "17O", "quadrupole_coupling_size_MHz": 1.71, "highest_NQR_line_MHz": 0.511}, "O2": {"Vzz_1e21_V_per_m2": 2.02, "asymmetry": 0.03, "isotope": "17O", "quadrupole_coupling_size_MHz": 1.25, "highest_NQR_line_MHz": 0.375}, "Br1": {"Vzz_1e21_V_per_m2": -24.7, "asymmetry": 0.05, "Vzz_axis": "along b", "isotope": "79Br", "quadrupole_coupling_size_MHz": 184, "highest_NQR_line_MHz": 92.3}, "Br2": {"Vzz_1e21_V_per_m2": -18.9, "asymmetry": 0.11, "Vzz_axis": "along b", "isotope": "79Br", "quadrupole_coupling_size_MHz": 141, "highest_NQR_line_MHz": 70.6}}}, "structure": {"cell": {"a": 3.342, "b": 3.839, "c": 8.292}, "sites": [["Fe", "1a", 0, 0, 0], ["Cr", "1d", 0.5, 0.5, 0.2043], ["O", "1b", 0, 0.5, 0.0593], ["O", "1c", 0.5, 0, 0.1507], ["Br", "1b", 0, 0.5, 0.4247], ["Br", "1c", 0.5, 0, 0.7726]], "relaxed_in": "r²SCAN+U+rVV10 (U = 2.5 eV on Fe and 1 eV on Cr)", "starting_structure": "a calculated one from the Open Quantum Materials Database"}, "ground_state": {"method": "r²SCAN+U+rVV10", "program": "dft", "energy_above_hull_meV_per_atom": 61, "magnetic_order": "ferrimagnetic"}, "notes_on_the_results": {"notes": ["By Löwdin's projections, Br1's p orbital along the axis of Vzz holds 1.93 electrons, and the two across it 1.71 each on average; Br2's p orbital along the axis of Vzz holds 1.92 electrons, and the two across it 1.76 each on average. These counts move charge from anions to cations, so they compare only between sites with like neighbours, and to about 0.03 electron. In our tests such counts followed large changes of a gradient, but not always those of about 10%.", "The gradients are those of the magnetic state, whose order, uneven filling of the orbitals or slight distortion can give a site a gradient or an asymmetry that the structure's symmetry forbids. Where it makes a site's atoms differ, the largest is given. Vzz runs from −3.12 to −2.56 at Fe and from +1.87 to +2.02 at O2. An NQR line leaves out the hyperfine field of that order, which would split it."]}, "run_times": {"this_property": ["r²SCAN+U+rVV10 single point with electric field gradients (24 atoms, 96 k-points, spin-polarised): 99 s on 16 vCPUs (Intel Xeon).", "r²SCAN+U+rVV10 single point (24 atoms, 96 k-points, spin-polarised): 2.2 min on 16 vCPUs (Intel Xeon).", "Together these used 61 vCPU-minutes."]}}